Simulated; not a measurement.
{"material": "amorphous In₃₈Sn₃₅Zn₂₇ oxide", "family": "amorphous oxide semiconductors", "design": {"base": "Sn", "second": "Zn", "second_percent": 27, "third": "In", "third_percent": 38, "fourth": null, "fourth_percent": 0}, "nominal_atomic_percent": {"In": 14.96, "O": 60.63, "Sn": 13.78, "Zn": 10.63}, "method": "One cell of this glass, which learned potentials quenched from the melt and DFT then relaxed. One cell's values scatter about the glass's. Springs kept the hot anions from pairing. So fast a quench leaves more disorder than a real glass has, and the composition may really crystallise or unmix. VASP then calculated the cells in r²SCAN+rVV10 at one k-point, without spin. A cell counts as relaxed if no force is over 0.15 eV/Å. A learned potential proposes how the ions follow a strain or a field, and directions in which it slides are pinned. That can leave one cell's modulus a fifth too high. The moduli are Voigt's averages, an upper bound. Neighbours are counted within 1.32 times the cation's usual distance to its three nearest anions, and their means are over the cations. The mean bond length averages each kind of bond's median. The formation energy is from the elements' crystals and molecules, whose runs had their own cutoff and k-meshes, with no correction. The electrons' responses are plain r²SCAN's. ε∞ is from our DFT code, by perturbation theory on a 3×3×3 mesh, with the cells as VASP had relaxed them. The ions' part of κ is VASP's, with Born charges from a finite field at one k-point. The spectrum is VASP's, of independent electrons on a 3×3×3 mesh, with the empty bands raised by HSE06's shift. Tauc's line is fitted where α is 30,000 to 200,000 per cm, and no gap is given where it ends well below the cells' lowest transitions. The index is at 633 nm, from our DFT code's ε∞, with that spectrum's dispersion.", "check_against_measurements": {"summary": "Against measurements on dense films and bulk glasses of oxides and oxynitrides, this method's mean error, and its root-mean-square error in a change, were: density 1% low and 5% (45 cases); Young's modulus 18% low and 21% (29 cases); index 1% high and 3% (34 cases); dielectric constant κ 3% low and 37% (76 cases); Tauc gap 13% low and 23% (31 cases, and 1 with no value). Over amorphous materials of all sorts, they were 1% high and 2% for 50 bond lengths, and 1% high and 13% for 53 coordination numbers. No formation energy or thermal conductivity was compared. Those cases had ε∞ from VASP's finite field at one k-point, so the index and κ with our DFT code's ε∞ haven't been compared with measurements.", "properties": {"density": {"bar": "met", "least_change_taken_as_resolved": "12%"}, "Young's modulus": {"bar": "missed, with an error in a change of 21% (23% among films), against a bar of 11% and 64% for predicting no change", "least_change_taken_as_resolved": "26%"}, "refractive index": {"bar": "missed, with an error in a change of 4.1% among films, against a bar of 3.5% and 19% for predicting no change", "least_change_taken_as_resolved": "7%"}, "dielectric constant κ": {"bar": "missed, with an error in a change of 37% (45% among films), against a bar of 15% and 90% for predicting no change", "least_change_taken_as_resolved": "57%"}, "mean bond length": {"bar": "missed, with an error in a change of 2.7% among films, against a bar of 2% and 22% for predicting no change", "least_change_taken_as_resolved": "4%"}, "mean coordination number": {"bar": "missed, with an error in a change of 13% (15% among films), against a bar of 10% and 69% for predicting no change", "least_change_taken_as_resolved": "17%"}}}, "atoms_in_the_cell": {"In": 16, "O": 63, "Sn": 14, "Zn": 11}, "density_g_per_cm3": 6.455, "youngs_modulus_gpa": 112.483, "mean_coordination": 5.317, "mean_bond_length_angstrom": 2.087, "formation_energy_ev_per_atom": -1.717, "static_dielectric_constant": 14.421, "refractive_index": 2.194, "bulk_modulus_gpa": 123.304, "shear_modulus_gpa": 41.723, "electronic_dielectric_constant": 4.434, "hse06_gap_between_levels_at_gamma_ev": 2.007, "failures": [], "structure_from_the_learned_potential": {"cubic_cell_side_angstrom": 11.048, "positions_angstrom": {"In": [[2.808, 8.501, 1.367], [0.094, 10.575, 1.836], [0.338, 1.056, 6.855], [5.643, 2.335, 9.535], [1.964, 0.278, 10.319], [8.186, 10.448, 7.993], [2.425, 8.403, 8.714], [4.786, 9.7, 4.449], [3.733, 2.775, 0.897], [4.313, 5.784, 9.431], [6.761, 1.658, 6.019], [5.775, 5.424, 1.174], [3.403, 1.638, 4.294], [5.912, 7.532, 6.949], [7.855, 5.74, 9.425], [8.65, 4.876, 6.369]], "O": [[5.309, 0.601, 4.776], [3.916, 7.161, 7.813], [8.039, 0.022, 6.056], [7.264, 6.093, 7.481], [9.723, 9.836, 0.378], [3.152, 7.931, 4.63], [7.375, 3.588, 9.778], [2.047, 10.311, 1.101], [0.587, 7.712, 0.802], [6.453, 9.207, 8.019], [3.441, 9.893, 6.341], [1.054, 4.189, 10.143], [5.336, 3.119, 5.442], [5.777, 3.325, 0.604], [0.438, 1.817, 4.88], [0.793, 6.717, 9.318], [9.448, 4.558, 8.616], [0.756, 8.759, 3.382], [0.227, 3.299, 7.16], [4.593, 3.957, 8.459], [9.525, 8.777, 8.361], [5.446, 1.183, 7.773], [3.543, 4.905, 0.159], [3.791, 1.555, 10.305], [4.583, 1.773, 2.556], [2.775, 10.754, 3.886], [0.624, 1.265, 0.575], [2.144, 4.982, 7.136], [8.915, 8.378, 5.306], [0.136, 10.061, 6.037], [4.431, 5.588, 5.787], [6.585, 9.709, 0.053], [1.809, 0.713, 8.294], [7.637, 2.158, 4.048], [9.802, 0.051, 3.258], [3.107, 7.406, 10.538], [7.58, 5.396, 4.598], [3.721, 10.045, 9.196], [9.667, 3.044, 2.178], [9.074, 6.986, 10.581], [1.412, 7.976, 6.716], [0.23, 5.199, 1.408], [2.382, 6.529, 2.124], [0.933, 9.51, 9.559], [6.845, 7.183, 2.269], [9.635, 2.745, 10.675], [2.693, 3.652, 4.668], [9.521, 6.686, 2.996], [9.861, 0.874, 8.2], [7.849, 4.886, 1.451], [6.07, 6.332, 10.36], [7.467, 1.216, 1.275], [7.966, 2.998, 7.06], [3.05, 1.89, 6.409], [9.873, 4.04, 4.78], [4.528, 8.727, 2.47], [10.401, 6.154, 6.807], [2.028, 3.263, 1.971], [1.233, 5.774, 4.508], [5.936, 7.969, 4.937], [6.874, 10.136, 3.242], [4.746, 5.235, 2.981], [7.587, 0.923, 9.465]], "Sn": [[1.675, 5.932, 0.113], [1.783, 9.484, 5.025], [3.656, 0.357, 7.622], [10.48, 8.389, 10.226], [2.671, 6.551, 5.973], [0.224, 3.185, 0.871], [10.355, 8.173, 6.641], [0.724, 3.801, 5.249], [8.882, 2.513, 8.788], [3.863, 3.75, 6.615], [0.346, 4.968, 8.337], [7.971, 3.049, 0.739], [6.41, 1.026, 2.986], [0.431, 6.843, 2.794]], "Zn": [[6.35, 8.969, 1.722], [8.648, 10.15, 4.456], [5.516, 9.6, 9.638], [8.941, 4.71, 3.2], [2.794, 4.771, 3.003], [8.529, 6.845, 1.321], [8.114, 10.865, 0.051], [7.771, 7.303, 4.134], [9.652, 1.893, 3.841], [4.769, 7.084, 3.537], [5.856, 4.659, 4.507]]}}, "structure_relaxed_by_dft": {"cubic_cell_side_angstrom": 11.037, "positions_angstrom": {"In": [[2.824, 8.487, 1.36], [0.106, 10.559, 1.854], [0.349, 1.063, 6.851], [5.648, 2.323, 9.525], [1.972, 0.272, 10.322], [8.174, 10.435, 7.977], [2.427, 8.396, 8.704], [4.782, 9.694, 4.437], [3.725, 2.793, 0.89], [4.301, 5.775, 9.415], [6.745, 1.665, 6.004], [5.786, 5.426, 1.176], [3.372, 1.641, 4.276], [5.909, 7.522, 6.936], [7.848, 5.733, 9.422], [8.642, 4.875, 6.36]], "O": [[5.285, 0.609, 4.768], [3.918, 7.165, 7.798], [8.012, 0.023, 6.04], [7.259, 6.084, 7.478], [9.728, 9.83, 0.386], [3.154, 7.928, 4.624], [7.365, 3.587, 9.768], [2.049, 10.289, 1.107], [0.582, 7.706, 0.812], [6.457, 9.19, 8.008], [3.428, 9.892, 6.341], [1.048, 4.179, 10.133], [5.326, 3.121, 5.444], [5.777, 3.326, 0.622], [0.448, 1.805, 4.857], [0.791, 6.712, 9.311], [9.452, 4.549, 8.618], [0.731, 8.746, 3.412], [0.252, 3.303, 7.135], [4.616, 3.95, 8.452], [9.526, 8.773, 8.354], [5.441, 1.181, 7.76], [3.533, 4.897, 0.158], [3.796, 1.553, 10.298], [4.551, 1.753, 2.532], [2.759, 10.743, 3.875], [0.634, 1.264, 0.591], [2.173, 4.997, 7.187], [8.897, 8.372, 5.308], [0.135, 10.065, 6.042], [4.429, 5.583, 5.78], [6.628, 9.644, 0.023], [1.805, 0.746, 8.308], [7.609, 2.184, 4.019], [9.779, 0.047, 3.249], [3.108, 7.395, 10.525], [7.572, 5.395, 4.593], [3.717, 10.038, 9.193], [9.654, 3.037, 2.174], [9.064, 6.989, 10.562], [1.406, 7.967, 6.707], [0.225, 5.189, 1.409], [2.383, 6.524, 2.136], [0.941, 9.504, 9.554], [6.835, 7.168, 2.26], [9.625, 2.725, 10.665], [2.69, 3.66, 4.672], [9.51, 6.679, 2.999], [9.844, 0.873, 8.174], [7.855, 4.885, 1.432], [6.058, 6.321, 10.345], [7.438, 1.2, 1.26], [7.974, 2.987, 7.039], [3.039, 1.888, 6.4], [9.853, 4.023, 4.77], [4.532, 8.72, 2.468], [10.384, 6.153, 6.808], [2.019, 3.256, 1.984], [1.215, 5.777, 4.529], [5.928, 7.967, 4.929], [6.855, 10.13, 3.236], [4.749, 5.217, 2.97], [7.57, 0.923, 9.454]], "Sn": [[1.668, 5.926, 0.116], [1.78, 9.476, 5.027], [3.646, 0.364, 7.623], [10.473, 8.387, 10.217], [2.672, 6.546, 5.973], [0.219, 3.181, 0.864], [10.345, 8.172, 6.631], [0.715, 3.791, 5.218], [8.875, 2.509, 8.779], [3.855, 3.745, 6.62], [0.356, 4.965, 8.325], [7.96, 3.035, 0.739], [6.384, 1.031, 2.972], [0.432, 6.836, 2.804]], "Zn": [[6.35, 8.961, 1.712], [8.63, 10.138, 4.448], [5.509, 9.58, 9.626], [8.917, 4.7, 3.194], [2.802, 4.767, 3.002], [8.538, 6.836, 1.317], [8.124, 10.846, 0.051], [7.758, 7.301, 4.123], [9.63, 1.893, 3.836], [4.767, 7.066, 3.534], [5.85, 4.66, 4.508]]}}, "run_times": ["r²SCAN response to a field in our DFT code, 4 runs (99 to 104 atoms): 27 to 36 s each on one H100."]}